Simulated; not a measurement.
{"material": "amorphous Mg₀.₆Ti₀.₄O₁.₄ on 4H-SiC", "family": "amorphous insulators on GaN and silicon carbide", "design": {"channel": "4H-SiC", "host": "Mg", "guest": "Ti", "share": 0.4, "nitrogen": 0}, "what": "one cell of amorphous Mg₀.₆Ti₀.₄O₁.₄", "formula": "Mg30Ti20O70", "method": "Quenched from the melt with the learned potential PET-MAD, which also gave the vibrations, and relaxed with its cell in r²SCAN (our DFT code). The gap with vibrations is from one snapshot, so its difference from the gap at rest is noisy. A gap is at Γ. It passes over one filled level for every 20 anions, and up to as many empty ones that are spread over fewer than ten atoms. The optical permittivity is from r²SCAN in VASP.", "check_against_measurements": {"summary": "Barriers for holes were compared with 18 photoemission values from three groups, mostly of simple oxides on GaN. A change of insulator within one group's values was 0.63 eV off, against 1.03 eV for predicting no change, but among the metal oxides alone it was hardly better than predicting no change. Barriers for electrons failed the same check (1.6 eV off, no better than no change), and oxynitrides, the interface's own dipole and the other properties are unchecked.", "properties": {"barrier for holes": {"bar": "missed, with an error in a change of 0.63 eV, where 0.5 was allowed and predicting no change gives 1.03", "least_change_taken_as_resolved": "0.65 eV"}}, "failed": {"barrier for electrons": "an error in a change of 1.63 eV, against a bar of 0.50 and 1.60 for predicting no change"}}, "known_limit": "Against 12 measured cases on GaN and SiC, ten of this method's conduction edges were within about 0.8 eV, as often high as low. MgO's was about 3 eV too low, and that of an oxide of Al and Ti 1.5 eV too high. So a change in the barrier for electrons between insulators was no better than predicting none.", "caveats": ["By our own rule, a cell is partly crystallised if its cations' strongest Bragg peak is over half a perfect crystal's. Glassy ones have 0.15 to 0.4 of it, and some lie between.", "The hybrid's gaps of these glasses can miss those of real films by about 2 eV either way. Silica's is 9.9 eV against a measured 8.9 (Afanas'ev and Stesmans, 2000), and MgO's barriers on GaN are 2.3 eV for holes and 0.1 for electrons, against a measured 1.2 and 2.8 (Supardan and colleagues, 2019)."], "quench_ps": 14.1, "partly_crystallised": false, "density_g_cm3": 3.194, "optical_permittivity_zz": 3.503, "gap_ev": {"r2scan": 3.691, "hse06": 4.853, "dielectric_dependent_pbe0": 5.985, "dielectric_dependent_pbe0_with_vibrations": 6.062}, "cations": {"Mg": {"anions_around": 4.833, "median_bond_angstrom": 2.041}, "Ti": {"anions_around": 5.05, "median_bond_angstrom": 1.905}}, "largest_force_left_ev_angstrom": 0.032, "structure_from_learned_potential": {"lattice_angstrom": [[11.4, 0.0, 0.0], [0.0, 11.4, 0.0], [0.0, 0.0, 11.4]], "sites_fractional": [["O", 0.0946, 0.8699, 0.6732], ["O", 0.5861, 0.7078, 0.6217], ["O", 0.8558, 0.1586, 0.1143], ["O", 0.8726, 0.9283, 0.0382], ["Mg", 0.8235, 0.3272, 0.5725], ["O", 0.3032, 0.4654, 0.3963], ["Mg", 0.3636, 0.5789, 0.7743], ["O", 0.1665, 0.3109, 0.5107], ["Mg", 0.0447, 0.8819, 0.033], ["O", 0.1236, 0.5931, 0.0346], ["O", 0.5754, 0.1285, 0.3977], ["O", 0.5602, 0.1375, 0.9722], ["Mg", 0.19, 0.0619, 0.8373], ["O", 0.3102, 0.9462, 0.7887], ["Mg", 0.3275, 0.6115, 0.4675], ["O", 0.3089, 0.4688, 0.9003], ["Mg", 0.6641, 0.2738, 0.3649], ["Mg", 0.7881, 0.5442, 0.146], ["Mg", 0.1791, 0.7238, 0.645], ["Mg", 0.4116, 0.1059, 0.3453], ["Ti", 0.6415, 0.2274, 0.847], ["Ti", 0.0579, 0.532, 0.1593], ["Ti", 0.245, 0.2189, 0.6131], ["Mg", 0.0983, 0.627, 0.872], ["O", 0.2471, 0.3357, 0.7207], ["Mg", 0.5919, 0.7873, 0.7737], ["Ti", 0.115, 0.0543, 0.3143], ["O", 0.34, 0.2555, 0.3134], ["Mg", 0.9164, 0.1564, 0.4272], ["O", 0.9465, 0.2398, 0.8774], ["O", 0.0831, 0.5286, 0.4637], ["Mg", 0.0014, 0.2415, 0.7231], ["O", 0.686, 0.8345, 0.9162], ["O", 0.0529, 0.2087, 0.3023], ["Ti", 0.568, 0.3797, 0.0883], ["O", 0.6817, 0.2421, 0.6842], ["Ti", 0.6337, 0.5631, 0.6861], ["Mg", 0.1822, 0.3346, 0.337], ["O", 0.9504, 0.6142, 0.2725], ["O", 0.2712, 0.5625, 0.6215], ["O", 0.2196, 0.8296, 0.0175], ["O", 0.7126, 0.6013, 0.2878], ["Ti", 0.9082, 0.5443, 0.7051], ["Mg", 0.7651, 0.0777, 0.6771], ["O", 0.6498, 0.9739, 0.1064], ["O", 0.8287, 0.3021, 0.395], ["O", 0.5847, 0.7599, 0.1276], ["O", 0.1341, 0.1254, 0.684], ["O", 0.0426, 0.9918, 0.8893], ["O", 0.2611, 0.0234, 0.3738], ["O", 0.5027, 0.4813, 0.6898], ["Mg", 0.8195, 0.6823, 0.8827], ["Ti", 0.1396, 0.4632, 0.5984], ["O", 0.6934, 0.9718, 0.5555], ["O", 0.7357, 0.0868, 0.859], ["O", 0.354, 0.8271, 0.2295], ["O", 0.453, 0.7198, 0.8541], ["O", 0.9029, 0.1648, 0.6003], ["O", 0.9424, 0.746, 0.4568], ["Ti", 0.5978, 0.9784, 0.9213], ["Ti", 0.751, 0.8265, 0.0816], ["Mg", 0.6852, 0.1433, 0.1083], ["Ti", 0.9895, 0.8741, 0.7881], ["O", 0.5424, 0.3586, 0.4584], ["Ti", 0.5009, 0.9083, 0.1653], ["O", 0.6259, 0.5248, 0.0713], ["Mg", 0.4249, 0.9932, 0.659], ["O", 0.4726, 0.6689, 0.3941], ["O", 0.8797, 0.9433, 0.6931], ["O", 0.9844, 0.3964, 0.6459], ["O", 0.4535, 0.918, 0.9931], ["O", 0.9872, 0.758, 0.8974], ["O", 0.7659, 0.4825, 0.63], ["O", 0.2385, 0.7104, 0.8096], ["Ti", 0.3285, 0.8245, 0.8865], ["O", 0.2786, 0.1807, 0.923], ["Mg", 0.3099, 0.8626, 0.3985], ["Mg", 0.3105, 0.467, 0.0808], ["Mg", 0.5219, 0.305, 0.6255], ["Ti", 0.815, 0.7112, 0.3362], ["O", 0.4379, 0.0554, 0.1829], ["O", 0.6429, 0.2876, 0.1929], ["O", 0.4729, 0.4549, 0.2144], ["Mg", 0.5568, 0.6609, 0.9828], ["Ti", 0.4249, 0.3825, 0.3511], ["O", 0.3768, 0.6305, 0.0917], ["Mg", 0.8759, 0.3699, 0.954], ["O", 0.7994, 0.0622, 0.3366], ["Mg", 0.885, 0.0011, 0.1989], ["O", 0.3912, 0.1582, 0.5972], ["O", 0.8126, 0.8363, 0.2394], ["O", 0.6943, 0.3332, 0.9523], ["Mg", 0.8975, 0.0947, 0.9536], ["Ti", 0.3451, 0.3169, 0.8658], ["O", 0.4263, 0.8719, 0.5322], ["Mg", 0.5449, 0.6196, 0.2304], ["O", 0.85, 0.6982, 0.7033], ["O", 0.4223, 0.325, 0.032], ["Ti", 0.2661, 0.7292, 0.1402], ["O", 0.1594, 0.6665, 0.2472], ["O", 0.9024, 0.5196, 0.8593], ["Ti", 0.067, 0.6702, 0.3915], ["O", 0.5517, 0.9581, 0.7708], ["Mg", 0.0205, 0.0171, 0.6015], ["O", 0.061, 0.9683, 0.1916], ["O", 0.485, 0.274, 0.7997], ["O", 0.0685, 0.591, 0.6969], ["Mg", 0.401, 0.1418, 0.042], ["O", 0.9192, 0.4313, 0.1191], ["Mg", 0.8197, 0.8205, 0.5796], ["Mg", 0.9064, 0.2844, 0.2229], ["O", 0.5561, 0.8973, 0.3345], ["O", 0.6581, 0.6183, 0.8324], ["O", 0.2038, 0.74, 0.4657], ["Ti", 0.6687, 0.0021, 0.4026], ["O", 0.81, 0.6829, 0.0521], ["O", 0.0228, 0.015, 0.4344], ["O", 0.7158, 0.7734, 0.4497], ["O", 0.1676, 0.4235, 0.1881], ["Ti", 0.5483, 0.7806, 0.4734]]}, "structure_after_r2scan": {"lattice_angstrom": [[11.112, -0.109, 0.045], [-0.109, 11.539, -0.034], [0.045, -0.034, 11.378]], "sites_fractional": [["O", 0.0796, 0.8645, 0.6763], ["O", 0.6223, 0.7154, 0.6179], ["O", 0.843, 0.1563, 0.1293], ["O", 0.8742, 0.9357, 0.0406], ["Mg", 0.8248, 0.3189, 0.5788], ["O", 0.3086, 0.4508, 0.4031], ["Mg", 0.3621, 0.5806, 0.7698], ["O", 0.1616, 0.3021, 0.5061], ["Mg", 0.0452, 0.8865, 0.0299], ["O", 0.1248, 0.6018, 0.0409], ["O", 0.5983, 0.1261, 0.3222], ["O", 0.5589, 0.1388, 0.9751], ["Mg", 0.1924, 0.0571, 0.8322], ["O", 0.3144, 0.9456, 0.7834], ["Mg", 0.317, 0.6063, 0.4542], ["O", 0.3024, 0.4703, 0.8974], ["Mg", 0.6736, 0.2761, 0.3614], ["Mg", 0.7915, 0.5541, 0.1627], ["Mg", 0.177, 0.7265, 0.6435], ["Mg", 0.4215, 0.1011, 0.327], ["Ti", 0.6421, 0.2314, 0.8513], ["Ti", 0.0604, 0.5321, 0.1645], ["Ti", 0.2444, 0.2146, 0.6078], ["Mg", 0.0953, 0.627, 0.8748], ["O", 0.2494, 0.3375, 0.7109], ["Mg", 0.5988, 0.7903, 0.7746], ["Ti", 0.1267, 0.0516, 0.3146], ["O", 0.3463, 0.2502, 0.3009], ["Mg", 0.9304, 0.1564, 0.4332], ["O", 0.9474, 0.2434, 0.89], ["O", 0.0843, 0.5221, 0.4593], ["Mg", 0.9997, 0.234, 0.733], ["O", 0.6931, 0.8362, 0.9163], ["O", 0.0602, 0.2021, 0.2974], ["Ti", 0.5755, 0.3895, 0.0834], ["O", 0.684, 0.2453, 0.6902], ["Ti", 0.6419, 0.5657, 0.6896], ["Mg", 0.1861, 0.328, 0.3325], ["O", 0.946, 0.6242, 0.2687], ["O", 0.2737, 0.5614, 0.6149], ["O", 0.2166, 0.8267, 0.0113], ["O", 0.7051, 0.6179, 0.3029], ["Ti", 0.914, 0.5317, 0.7131], ["Mg", 0.7509, 0.0732, 0.6763], ["O", 0.6456, 0.9723, 0.1055], ["O", 0.8394, 0.2971, 0.3999], ["O", 0.5825, 0.7628, 0.1293], ["O", 0.1337, 0.1221, 0.6841], ["O", 0.0347, 0.9937, 0.8814], ["O", 0.2745, 0.0186, 0.3745], ["O", 0.5046, 0.4879, 0.6839], ["Mg", 0.8223, 0.6708, 0.8917], ["Ti", 0.1455, 0.4561, 0.5968], ["O", 0.6293, 0.0283, 0.5512], ["O", 0.7383, 0.0907, 0.8599], ["O", 0.3451, 0.8202, 0.2198], ["O", 0.4552, 0.7194, 0.8441], ["O", 0.9005, 0.1562, 0.607], ["O", 0.9312, 0.7312, 0.466], ["Ti", 0.6073, 0.9844, 0.9229], ["Ti", 0.7506, 0.829, 0.0799], ["Mg", 0.6637, 0.1389, 0.1467], ["Ti", 0.971, 0.8726, 0.7902], ["O", 0.5483, 0.3456, 0.4561], ["Ti", 0.4862, 0.9048, 0.1522], ["O", 0.6286, 0.5357, 0.0781], ["Mg", 0.4525, 0.0006, 0.6445], ["O", 0.4664, 0.6739, 0.3926], ["O", 0.8535, 0.9285, 0.6848], ["O", 0.9873, 0.3869, 0.6529], ["O", 0.4552, 0.9063, 0.9866], ["O", 0.9856, 0.7604, 0.8998], ["O", 0.7681, 0.4744, 0.6364], ["O", 0.2362, 0.7086, 0.8049], ["Ti", 0.3298, 0.8249, 0.8786], ["O", 0.2717, 0.1853, 0.9182], ["Mg", 0.3212, 0.8586, 0.3934], ["Mg", 0.3163, 0.4653, 0.0818], ["Mg", 0.5234, 0.3088, 0.6269], ["Ti", 0.8137, 0.728, 0.3395], ["O", 0.4224, 0.0503, 0.1644], ["O", 0.653, 0.3106, 0.192], ["O", 0.4653, 0.4613, 0.2121], ["Mg", 0.5484, 0.6634, 0.9839], ["Ti", 0.4318, 0.3763, 0.3459], ["O", 0.3776, 0.6317, 0.0792], ["Mg", 0.8785, 0.3742, 0.9633], ["O", 0.816, 0.0455, 0.3597], ["Mg", 0.8879, 0.0042, 0.2045], ["O", 0.3959, 0.1617, 0.5935], ["O", 0.8173, 0.8427, 0.237], ["O", 0.694, 0.3445, 0.9503], ["Mg", 0.8913, 0.1005, 0.9645], ["Ti", 0.3396, 0.3213, 0.8619], ["O", 0.4219, 0.8545, 0.5481], ["Mg", 0.5388, 0.6249, 0.2306], ["O", 0.8542, 0.6823, 0.714], ["O", 0.4234, 0.3313, 0.0284], ["Ti", 0.2572, 0.7199, 0.1287], ["O", 0.1684, 0.6499, 0.255], ["O", 0.9175, 0.5184, 0.8709], ["Ti", 0.0637, 0.6622, 0.3948], ["O", 0.5621, 0.9582, 0.7722], ["Mg", 0.0108, 0.0106, 0.6044], ["O", 0.0672, 0.9664, 0.1927], ["O", 0.4849, 0.2793, 0.8006], ["O", 0.072, 0.584, 0.6935], ["Mg", 0.3944, 0.1571, 0.0398], ["O", 0.9173, 0.4335, 0.1294], ["Mg", 0.8111, 0.788, 0.5889], ["Mg", 0.9108, 0.2825, 0.2262], ["O", 0.5277, 0.9053, 0.3438], ["O", 0.6573, 0.6139, 0.8395], ["O", 0.199, 0.7394, 0.4641], ["Ti", 0.6667, 0.0004, 0.4012], ["O", 0.812, 0.6865, 0.0595], ["O", 0.0388, 0.0175, 0.4401], ["O", 0.7157, 0.8245, 0.4455], ["O", 0.1685, 0.4212, 0.1856], ["Ti", 0.5451, 0.7848, 0.4743]]}, "run_times": ["r²SCAN and HSE06 on the channel's crystal in our DFT code (8 atoms): 8 s on 16 vCPUs (Intel Xeon).", "melt, quench and vibrations of the glass with PET-MAD, 6 runs (120 atoms): 4,976 to 8,808 s each on 4 vCPUs (AMD EPYC).", "r²SCAN relaxation of the glass in our DFT code, 6 runs (120 atoms): 245 to 860 s each on 16 vCPUs (AMD EPYC, Intel Xeon).", "levels of the glass in our DFT code, once with HSE06 and twice with dielectric-dependent PBE0, 6 runs (120 atoms): 356 to 1,437 s each on 16 vCPUs (AMD EPYC, Intel Xeon).", "melt and quench of the insulator on the channel with PET-MAD, 10 runs (288 atoms): 766 to 1,817 s each on 16 vCPUs (AMD EPYC, Intel Xeon).", "r²SCAN relaxation of the stack in our DFT code, 10 runs (384 atoms): 194 to 613 s each on 16 vCPUs (AMD EPYC, Intel Xeon)."]}